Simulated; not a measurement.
{"formula": "Cu2InGaTe4", "space_group": "I-4", "property": "orbital make-up of the electronic states", "method": {"name": "r²SCAN+rVV10, with Löwdin's projections of the states", "program": "our DFT code", "known_error": "In our tests on 61 crystals, our DFT code and VASP agreed within 0.05 eV on a centre and 1 point on a share nine times in ten, but another choice of orbitals often changes a share by 10 to 60% of itself, and typically moves a centre by 0.1 eV, or by 0.3 for an early metal's d and 0.7 for a metal's p."}, "notes": ["Our DFT code projects the states on free atoms' orbitals, made orthogonal by Löwdin's method, and our own script averages over energy, so counts and shares are approximate.", "A shell's centre is the mean energy of the middle 80% of its filled states, over all its element's atoms, and its marks are the means around their 10% and 90% points. Its count includes its share of the bonds, so a formally empty shell has one too.", "Energies are from the valence-band top, and states are counted down to −12 eV, or −17 for In 5s, In 5p, Ga 4s, Ga 4p, Te 5s and Te 5p. A shell may have gaps between its marks, so its centre is a mean and needn't be a level. Weight in a distant band can pull a mark far out, and the centre too.", "The shares of the highest filled and the lowest empty state are means over any states that are degenerate with them. Those within 0.3 eV can differ, since a flatter band nearby can outweigh that state.", "The rest of the states lies in shells that aren't named, such as most elements' outer s, or in no orbital, as between the atoms. Most metals' empty p shells aren't projected on, so their neighbours' counts and shares take in part of that weight.", "These states are calculated without spin–orbit coupling, which would split In 5p and Te 5p.", "The remaining notes are on the crystal's structure and ground state.", "r²SCAN+rVV10 puts Cu's and Ag's filled d levels too high, so such a compound's gap is typically 0.6 to 1.1 eV too narrow, and can close.", "With spin–orbit coupling a gap in r²SCAN+rVV10 is usually too narrow, so it needn't be nearer the real one than the gap without."], "caution": "Some of these results are doubtful; see the notes after them.", "structure": {"cell": {"a": 6.096, "c": 12.202}, "sites": [["Cu", "2a", 0, 0, 0], ["Cu", "2c", 0, 0.5, 0.25], ["In", "2b", 0, 0, 0.5], ["Ga", "2d", 0, 0.5, 0.75], ["Te", "8g", 0.2273, 0.2377, 0.1299]], "relaxed_in": "r²SCAN+rVV10", "starting_structure": "a calculated one from the Materials Project"}, "values": {"filled_shells": {"Cu 3d": {"electrons_per_atom": 9.8, "centre_eV": -2.35, "lower_mark_eV": -3.5, "upper_mark_eV": -1.2}, "In 5s": {"electrons_per_atom": 1.2, "centre_eV": -6.5, "lower_mark_eV": -11.6, "upper_mark_eV": -3.1}, "In 5p": {"electrons_per_atom": 1.7, "centre_eV": null, "lower_mark_eV": null, "upper_mark_eV": -1.5}, "Ga 4s": {"electrons_per_atom": 1.2, "centre_eV": -7.46, "lower_mark_eV": -12.4, "upper_mark_eV": -3.8}, "Ga 4p": {"electrons_per_atom": 1.9, "centre_eV": null, "lower_mark_eV": null, "upper_mark_eV": -1.7}, "Te 5s": {"electrons_per_atom": 1.7, "centre_eV": -11.82, "lower_mark_eV": -12.6, "upper_mark_eV": -8.0}, "Te 5p": {"electrons_per_atom": 4.4, "centre_eV": -3.34, "lower_mark_eV": -5.9, "upper_mark_eV": -1.0}}, "shares_within_0.3_eV_of_the_valence_band_top_percent": {"Te 5p": 63, "Cu 3d": 30, "In 5p": 1, "Te 5s": 1, "Ga 4p": 1, "the rest": 3}, "shares_within_0.3_eV_of_the_conduction_band_bottom_percent": {"Te 5p": 30, "Ga 4s": 23, "Te 5s": 17, "In 5s": 9, "In 5p": 4, "Cu 3d": 3, "Ga 4p": 1, "the rest": 14}, "shares_of_the_highest_filled_state_percent": {"Te 5p": 67, "Cu 3d": 28, "Te 5s": 1, "the rest": 3}, "shares_of_the_lowest_empty_state_percent": {"Te 5s": 26, "Ga 4s": 18, "Te 5p": 18, "In 5s": 17, "Cu 3d": 1, "the rest": 21}}, "ground_state": {"method": "r²SCAN+rVV10", "program": "our DFT code", "energy_above_hull_meV_per_atom": 4, "magnetic_order": "none"}, "notes_on_the_results": {"notes": ["Part of In 5p lies far down, among the s bands, which pull its lower mark down to −11.9 eV, and can pull its centre too, which comes out at −4.99 eV, so neither is given as a value.", "Part of Ga 4p lies far down, among the s bands, which pull its lower mark down to −11.9 eV, and can pull its centre too, which comes out at −5.27 eV, so neither is given as a value.", "At the conduction-band bottom the band is so light that few k-points lie near it, so the shares within 0.3 eV of it may be off by 10 points."]}, "run_times": {"this_property": ["Our DFT code, r²SCAN+rVV10 single point with density of states (8 atoms, 6×6×6 k-mesh, 10×10×10 k-mesh for the density of states): 35 s on 16 vCPUs (AMD EPYC)."]}}